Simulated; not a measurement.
{"series": "Loss of a proton from Y(III) with 1 × oxalate, at a net charge of q", "what_changes": "the net charge q, by protons", "about": "These values are gathered from the members' own records, and the series may have further members that aren't given here. A pair of members is compared in the methods that have both. The methods disagree on it if two put it in opposite orders, each by more than any stated margin, and it's otherwise too close to tell if one is within that margin. Signs are counted likewise. A percentage is null where the mean size is within the margin. Agreement between methods doesn't show that they're right.", "quantities": [{"quantity": "pKa, with 12 outer waters", "methods_and_checks": ["Single points in def2-TZVPD and SMD water, with any CCSD(T) in a local approximation (DLPNO) and near its basis limit, on B3LYP-D4's structures and vibrations of the lowest forms that a learned potential proposed, at 25 °C. Any CCSD(T) has ωB97M-V's outer waters. All methods share their arrangements, which scatter by about 6 kJ/mol a solute, so small differences between members may be chance. Against 183 pKa values of complexes and oxoacids that were measured, or follow from measured constants, ωB97M-V's values with 12 outer waters were 1.6 powers of ten off on average (26% of their mean size), with a mean error of −0.3. The other methods' average misses were: PBE0-D3(BJ) 2.2, r²SCAN-D4 2.6, CCSD(T) 2.1 (on 81). Between like-charged cases that differ only in the ion or the ligand, the 1548 changes were off by 55% of their measured mean size, and 90% of the 1221 of a power of ten or more had the right sign. Within one oxidation state, the 563 changes were off by 80% of their measured mean size, and 85% of the 362 of a power of ten or more had the right sign. The check of ωB97M-V, whose marks were 2 powers of ten, 50% and 85%, was missed. "], "members": [{"member": "q = +2", "note": "[Y(C₂HO₄)(H₂O)₆]²⁺ + H₂O ⇌ [Y(C₂O₄)(H₂O)₇]⁺ + H⁺.", "ωB97M-V": -2.7, "PBE0-D3(BJ)": -0.6, "r²SCAN-D4": -3.5}, {"member": "q = +1", "note": "[Y(C₂O₄)(H₂O)₇]⁺ ⇌ [Y(C₂O₄)(OH)(H₂O)₅] + H₂O + H⁺.", "ωB97M-V": 7.6, "PBE0-D3(BJ)": 3.6, "r²SCAN-D4": 4.6}], "agreement": {"margin": 0.5, "all methods": {"on_each_member's_sign": {"agree": 2, "disagree": 0}, "on_each_pair's_order": {"agree": 1, "disagree": 0}}, "PBE0-D3(BJ) against ωB97M-V": {"on_each_member's_sign": {"agree": 2, "disagree": 0}, "on_each_pair's_order": {"agree": 1, "disagree": 0}, "mean_difference": -0.95, "mean_absolute_difference_as_percent_of_the_mean_size": 59.2, "mean_absolute_difference_in_changes_between_members_as_percent_of_their_mean_size": 59.2}, "r²SCAN-D4 against ωB97M-V": {"on_each_member's_sign": {"agree": 2, "disagree": 0}, "on_each_pair's_order": {"agree": 1, "disagree": 0}, "mean_difference": -1.9, "mean_absolute_difference_as_percent_of_the_mean_size": 36.9, "mean_absolute_difference_in_changes_between_members_as_percent_of_their_mean_size": 21.4}}}, {"quantity": "pKa, with no outer waters", "methods_and_checks": ["Single points in def2-TZVPD and SMD water, with any CCSD(T) in a local approximation (DLPNO) and near its basis limit, on B3LYP-D4's structures and vibrations of the lowest forms that a learned potential proposed, at 25 °C. Each species' form was chosen by ωB97M-V, allowing for outer waters, and so needn't be its lowest without them, or in another method. Against 184 pKa values of complexes and oxoacids that were measured, or follow from measured constants, ωB97M-V's values with no outer waters were 3.7 powers of ten off on average (61% of their mean size), with a mean error of −1.6. The other methods' average misses were: PBE0-D3(BJ) 3.7, r²SCAN-D4 3.6, LC-ωPBE-D3(BJ) 3.8, CCSD(T) 4.3 (on 98). Between like-charged cases that differ only in the ion or the ligand, the 1583 changes were off by 91% of their measured mean size, and 87% of the 1256 of a power of ten or more had the right sign. Within one oxidation state, the 564 changes were off by 118% of their measured mean size, and 85% of the 363 of a power of ten or more had the right sign. The check of ωB97M-V, whose marks were 2 powers of ten, 50% and 85%, was missed. "], "members": [{"member": "q = +2", "note": "[Y(C₂HO₄)(H₂O)₆]²⁺ + H₂O ⇌ [Y(C₂O₄)(H₂O)₇]⁺ + H⁺.", "ωB97M-V": -0.1, "PBE0-D3(BJ)": 3.5, "r²SCAN-D4": 1.2, "LC-ωPBE-D3(BJ)": 3.8}, {"member": "q = +1", "note": "[Y(C₂O₄)(H₂O)₇]⁺ ⇌ [Y(C₂O₄)(OH)(H₂O)₅] + H₂O + H⁺.", "ωB97M-V": 6.0, "PBE0-D3(BJ)": 7.4, "r²SCAN-D4": 7.1, "LC-ωPBE-D3(BJ)": 7.7}], "agreement": {"margin": 0.5, "all methods": {"on_each_member's_sign": {"agree": 1, "disagree": 0, "too_close_to_tell": 1}, "on_each_pair's_order": {"agree": 1, "disagree": 0}}, "PBE0-D3(BJ) against ωB97M-V": {"on_each_member's_sign": {"agree": 1, "disagree": 0, "too_close_to_tell": 1}, "on_each_pair's_order": {"agree": 1, "disagree": 0}, "mean_difference": 2.5, "mean_absolute_difference_as_percent_of_the_mean_size": 82.0, "mean_absolute_difference_in_changes_between_members_as_percent_of_their_mean_size": 36.1}, "r²SCAN-D4 against ωB97M-V": {"on_each_member's_sign": {"agree": 1, "disagree": 0, "too_close_to_tell": 1}, "on_each_pair's_order": {"agree": 1, "disagree": 0}, "mean_difference": 1.2, "mean_absolute_difference_as_percent_of_the_mean_size": 39.3, "mean_absolute_difference_in_changes_between_members_as_percent_of_their_mean_size": 3.3}, "LC-ωPBE-D3(BJ) against ωB97M-V": {"on_each_member's_sign": {"agree": 1, "disagree": 0, "too_close_to_tell": 1}, "on_each_pair's_order": {"agree": 1, "disagree": 0}, "mean_difference": 2.8, "mean_absolute_difference_as_percent_of_the_mean_size": 91.8, "mean_absolute_difference_in_changes_between_members_as_percent_of_their_mean_size": 36.1}}}]}